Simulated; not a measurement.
{"formula": "Li2Co3MnO8", "space_group": "C2/m", "property": "magnetic ordering temperature, exchange couplings and magnons", "method": {"name": "r²SCAN+U (U = 2.3 eV on Co and 1.7 eV on Mn) fit to collinear orders' energies, with a classical Monte Carlo", "program": "The DFT code and UppASD 6.0.2", "known_error": "On oxides and fluorides with a U it was mostly too low, and came within a quarter of the measured ordering temperature for 7 of 9 in our first test but only 1 of 11 in a second, where it gave 0.1 to 2 times the measured one, and it was far too high for a ferromagnetic iodide."}, "notes": ["These values belong to the calculated collinear order, which may well not be the real one, and another order would have others.", "The couplings are from the energies of collinear orders, with the relaxed crystal held. 21 runs were made, in cells of up to 56 atoms. The k-meshes have 16 to 32 points.", "The model leaves out anisotropy, which can hold a collinear order against a small gain.", "The Curie–Weiss temperature is much rougher than an ordering temperature, and can have the wrong sign where couplings compete.", "A coupling's neighbours are the number of such pairs that an atom of its first site has, on average.", "With a U the couplings and magnons may still be too strong. Classical spins order too low, which can hide that in the temperature.", "An element's sites are numbered as they come in the structure.", "The remaining notes are on the crystal's structure and ground state.", "In our tests on oxides, the gap in r²SCAN with a U missed measured ones by 0.5 eV on average, and was about as often too wide as too narrow.", "r²SCAN+U can choose the wrong magnetic order, or give one to a crystal that really has none.", "With a U, an order of the d orbitals can distort a crystal far more than it really does."], "caution": "Some of these results are doubtful; see the notes after them.", "structure": {"cell": {"a": 9.783, "b": 5.679, "c": 5.659, "beta": 125.31}, "sites": [["Li", "4i", 0.3712, 0, 0.1184], ["Co", "2a", 0, 0, 0], ["Co", "4f", 0.25, 0.25, 0.5], ["Mn", "2c", 0, 0, 0.5], ["O", "4i", 0.2333, 0, 0.2606], ["O", "4i", 0.2359, 0, 0.7101], ["O", "8j", 0.0108, 0.2231, 0.2587]], "relaxed_in": "r²SCAN+U (U = 2.3 eV on Co and 1.7 eV on Mn)", "starting_structure": "a calculated one from the Materials Project"}, "values": {"neel_temperature_K": null, "mean_field_temperature_K": null, "curie_weiss_temperature_K": -17, "model_keeps_the_order": false, "magnon_bandwidth_meV": null, "mean_spins_with_what_they_induce_μB": {"Co1": 1.0, "Mn": 3.0}, "chief_couplings": [{"pair": "Co1–Mn", "distance_Å": 2.83, "neighbours": 2, "spins": "half opposed", "J_meV": 1.57}, {"pair": "Co1–Mn", "distance_Å": 4.9, "neighbours": 4, "spins": "half opposed", "J_meV": -0.12}, {"pair": "Co1–Mn", "distance_Å": 6.34, "neighbours": 4, "spins": "half opposed", "J_meV": 0.05}, {"pair": "Co1–Co1", "distance_Å": 5.66, "neighbours": 4, "spins": "parallel", "J_meV": 1.07}, {"pair": "Co1–Co1", "distance_Å": 5.66, "neighbours": 4, "spins": "opposed", "J_meV": -0.12}, {"pair": "Co1–Co1", "distance_Å": 5.68, "neighbours": 2, "spins": "parallel", "J_meV": -0.23}, {"pair": "Mn–Mn", "distance_Å": 5.66, "neighbours": 2, "spins": "opposed", "J_meV": -1.95}, {"pair": "Mn–Mn", "distance_Å": 5.66, "neighbours": 4, "spins": "opposed", "J_meV": -0.73}, {"pair": "Mn–Mn", "distance_Å": 5.66, "neighbours": 4, "spins": "parallel", "J_meV": -0.11}]}, "ground_state": {"method": "r²SCAN+U", "program": "dft", "energy_above_hull_meV_per_atom": 7, "magnetic_order": "antiferromagnetic"}, "notes_on_the_results": {"notes": ["They are fitted to E = −Σ J e·e over pairs of unit vectors, so a positive J favours parallel spins. There are 12 couplings, out to 7.5 Å, which take in those of longer bonds. Of the couplings, 3 are too small to tell from none, and taken as none. The fit has no separate term for one bond within that reach, at 7.49 Å, so its coupling is either missing or taken in by others. The fit misses the energies by 0.09 meV per spin, where those energies span 5.9 meV per spin. So large a misfit could hide weak couplings that matter, so the results are rough.", "All of one atom's couplings add up to: Co1 +4.32, Mn +6.39 meV. In such a sum each counts as positive where it favours this order. In the model, parallel spins lie 2.2 meV per spin above this order, with the structure held.", "Cooled in UppASD, the model ends in a spiral or canted state, 0.25 meV per spin below this order. That gain is 8.4% of the cooled state's energy. In that state the Co1–Mn pairs at 2.83 Å that are opposed in this order have a mean cosine of +0.31, and the Co1–Mn pairs at 2.83 Å that are parallel in this order have a mean cosine of +0.31.", "In a classical Monte Carlo (UppASD) the cooled state orders at 14 K, against 25 K in mean field. Since that state isn't the collinear order that was calculated, neither of its temperatures is given as a value.", "With the same couplings, quantum spins that all had one S would have mean-field and Curie–Weiss temperatures (S + 1)/S times as large as these classical ones. But the model's moments differ in size, and if the real spins do too, no such factor holds.", "The remaining notes are on the crystal's structure and ground state.", "The crystal's structure is within 0.1 Å of space group R-3m.", "The crystal's relaxation began in space group R-3m with 14 atoms in the primitive cell, and didn't keep that symmetry."]}, "run_times": {"this_property": ["r²SCAN+U single point, 5 runs (28 atoms, 32 k-points, spin-polarised): 77 s to 1.8 min each on 4 vCPUs (Intel Xeon), summing to 7.9 min.", "r²SCAN+U single point, 16 runs (56 atoms, 16 k-points, spin-polarised): 35 to 79 s each on 16 vCPUs (Intel Xeon), summing to 15 min.", "UppASD, classical Heisenberg Monte Carlo temperature scan with the model's ground state (4 spins and 40 couplings per cell, supercells of some thousands of spins): 2.5 min on 16 vCPUs (Intel Xeon).", "Together these used 5.3 vCPU-hours."]}}